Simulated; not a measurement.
{"formula": "YCuGe3", "space_group": "P2/m", "property": "plasma frequency and Fermi velocity", "method": {"name": "r²SCAN", "program": "The DFT code and BoltzTraP2 26.3.1", "known_error": "In our tests on 28 metals, its plasma frequencies missed the measured ones by 13% in the median and were mostly too high, most of all in the magnets Fe and FeSn, at 1.7 and 2.6 times the measured."}, "notes": ["BoltzTraP2 interpolated the bands from 13857 irreducible k-points. The sums over the Fermi surface are at 300 K, without spin–orbit coupling. The plasma frequency is Drude's, unscreened. All electrons are taken to have one mean free path λ, which isn't calculated. Correlations that make electrons heavier are left out."], "structure": {"cell": {"a": 4.291, "b": 4.091, "c": 10.863, "beta": 100.7}, "sites": [["Y", "2m", 0.1647, 0, 0.3392], ["Cu", "2n", 0.337, 0.5, 0.776], ["Ge", "2m", 0.4891, 0, 0.112], ["Ge", "2n", 0.0928, 0.5, 0.1148], ["Ge", "2n", 0.2807, 0.5, 0.5585]], "relaxed_in": "r²SCAN", "starting_structure": "a calculated one from the Alexandria database"}, "values": {"plasma_frequency_eV": 3.18, "rms_fermi_velocity_1e5_m_per_s": 6.25, "resistivity_times_mean_free_path_1e-16_ohm_m2": 32.6, "lowest_plasma_frequency_eV": 2.07, "highest_plasma_frequency_eV": 3.71, "resistivity_times_mean_free_path_along_best_axis_1e-16_ohm_m2": 26.2, "resistivity_times_mean_free_path_along_worst_axis_1e-16_ohm_m2": 61.1}, "ground_state": {"method": "r²SCAN", "program": "dft", "energy_above_hull_meV_per_atom": 74, "magnetic_order": "none"}, "notes_on_the_results": {"notes": ["The plasma frequency is 3.71 eV at 3° from the normal to the bc plane, 3.51 along b and 2.07 at 3° from c, with a root mean square of 3.18. On their own k-mesh, these sums have 0.19 states per eV and atom at the Fermi level.", "The resistivity times λ is 26.2 × 10⁻¹⁶ Ω m² along b, 26.7 normal to the bc plane and 61.1 along c, with a harmonic mean of 32.6."]}, "run_times": {"this_property": ["r²SCAN single point with band energies, 23 runs (10 atoms, 240 k-points): from 8 s (bands at 126 k-points) to 61 s (bands at 1,539 k-points) on 16 vCPUs, summing to 11 min.", "BoltzTraP2, band interpolation and Boltzmann transport, 4 runs (10 atoms, 4 bands): from 4 s (126 irreducible k-points) to 21 s (2,275 irreducible k-points) on 4 vCPUs (Intel Xeon), summing to 35 s.", "BoltzTraP2, band interpolation and Boltzmann transport, 2 runs (10 atoms, 4 bands): 1.7 min (6,629 irreducible k-points) and 9.6 min (13,857 irreducible k-points) on 32 vCPUs (Intel Xeon).", "Together these used 9.0 vCPU-hours."]}}